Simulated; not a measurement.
{"formula": "Nb4ZnB", "space_group": "P4/mcc", "property": "electric field gradients and quadrupole couplings", "method": {"name": "r²SCAN", "program": "dft", "known_error": "In our tests on 74 crystals, 83 quadrupole couplings of various elements lay typically 10% from the measured ones, and within 25% four times in five, though small ones can be far off."}, "notes": ["The gradients are for atoms at rest. Vzz is the tensor's principal value of largest size. A coupling is the size of eQVzz/h, for the isotope's tabulated quadrupole moment Q (Stone, IAEA, INDC(NDS)-0833, 2021)."], "caution": "Some of these results are doubtful; see the notes after them.", "values": {"sites": {"Nb": {"Vzz_1e21_V_per_m2": 6.48, "asymmetry": 0.25, "isotope": "93Nb", "quadrupole_coupling_size_MHz": 50.1, "highest_NQR_line_MHz": 8.31}, "Zn": {"Vzz_1e21_V_per_m2": 1.11, "asymmetry": 0.0, "isotope": "67Zn", "quadrupole_coupling_size_MHz": 3.28, "highest_NQR_line_MHz": 0.985}, "B": {"Vzz_1e21_V_per_m2": 1.19, "asymmetry": 0.0, "Vzz_axis": "along c (towards a neighbouring B)", "isotope": "11B", "quadrupole_coupling_size_MHz": 1.17, "highest_NQR_line_MHz": 0.584}}}, "structure": {"cell": {"a": 6.026, "c": 5.042}, "sites": [["Nb", "8m", 0.1823, 0.3635, 0], ["Zn", "2a", 0, 0, 0.25], ["B", "2c", 0.5, 0.5, 0.25]], "relaxed_in": "r²SCAN", "starting_structure": "a calculated one from the Alexandria database"}, "ground_state": {"method": "r²SCAN", "program": "dft", "energy_above_hull_meV_per_atom": 51, "magnetic_order": "none"}, "notes_on_the_results": {"notes": ["By Löwdin's projections, B's p orbital along the axis of Vzz holds 0.73 electrons, and the two across it 0.96 each on average. These counts move charge from anions to cations, so they compare only between sites with like neighbours, and to about 0.03 electron. In our tests such counts followed large changes of a gradient, but not always those of about 10%.", "At Nb and Zn, a coarser mesh of k-points may change the gradient by up to a quarter, or by 0.04 × 10²¹ V/m² where it is small."]}, "run_times": {"this_property": ["r²SCAN single point with electric field gradients (12 atoms, 1,008 k-points): 9 s on 16 vCPUs (AMD EPYC).", "r²SCAN single point with electric field gradients (12 atoms, 448 k-points): 15 s on 4 vCPUs (AMD EPYC).", "r²SCAN single point (12 atoms, 448 k-points): 24 s on 4 vCPUs (AMD EPYC).", "Together these used 5.0 vCPU-minutes."]}}